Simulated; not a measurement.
{"formula": "Ac4Mg3Cd", "space_group": "P4/mmm", "property": "electric field gradients and quadrupole couplings", "method": {"name": "r²SCAN", "program": "dft", "known_error": "In our tests on 74 crystals, 83 quadrupole couplings of various elements lay typically 10% from the measured ones, and within 25% four times in five, though small ones can be far off."}, "notes": ["The gradients are for atoms at rest. Vzz is the tensor's principal value of largest size. A coupling is the size of eQVzz/h, for the isotope's tabulated quadrupole moment Q (Stone, IAEA, INDC(NDS)-0833, 2021). A site's number counts its element's sites in the structure's order.", "We haven't compared a gradient at Ac1 and Ac2 with measurement, so the known error doesn't cover it.", "The values leave out spin–orbit coupling."], "caution": "Some of these results are doubtful; see the notes after them.", "structure": {"cell": {"a": 4.115, "c": 16.49}, "sites": [["Ac", "2g", 0, 0, 0.1268], ["Ac", "2g", 0, 0, 0.3778], ["Mg", "1c", 0.5, 0.5, 0], ["Mg", "2h", 0.5, 0.5, 0.2505], ["Cd", "1d", 0.5, 0.5, 0.5]], "relaxed_in": "r²SCAN", "starting_structure": "a calculated one from the Alexandria database"}, "values": {"sites": {"Ac1": {"Vzz_1e21_V_per_m2": -1.17, "asymmetry": 0.0}, "Ac2": {"Vzz_1e21_V_per_m2": 1.07, "asymmetry": 0.0}, "Mg1": {"Vzz_1e21_V_per_m2": 0.0}, "Mg2": {"Vzz_1e21_V_per_m2": 0.2, "asymmetry": 0.0, "Vzz_axis": "along c", "isotope": "25Mg", "quadrupole_coupling_size_MHz": 0.981, "highest_NQR_line_MHz": 0.294}, "Cd": {"Vzz_1e21_V_per_m2": -2.3, "asymmetry": 0.0}}}, "ground_state": {"method": "r²SCAN", "program": "dft", "energy_above_hull_meV_per_atom": 6, "magnetic_order": "none"}, "notes_on_the_results": {"notes": ["At Mg1, Vzz is under 0.005 in size, and is counted as zero.", "At Ac1, Ac2 and Cd, a coarser mesh of k-points may change the gradient by up to a quarter, or by 0.04 × 10²¹ V/m² where it is small."]}, "run_times": {"this_property": ["r²SCAN single point with electric field gradients (8 atoms, 1,452 k-points): 28 s on 16 vCPUs (Intel Xeon).", "r²SCAN single point with electric field gradients (8 atoms, 676 k-points): 21 s on 4 vCPUs (AMD EPYC).", "Together these used 8.9 vCPU-minutes."]}}